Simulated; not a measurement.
{"formula": "Ni9Al2Sn", "space_group": "P4/mmm", "property": "magnetocrystalline anisotropy and orbital moments", "method": {"name": "r²SCAN with spin–orbit coupling, in the projected form, by second variation, summed by tetrahedra, without the spins' canting", "program": "dft", "known_error": "On 20 ferromagnetic metals in our tests, given their measured structures and orders, it had the measured easy direction for 16 and the anisotropy constant within a factor of two for 10, but another order can reverse its sign. r²SCAN has no unique form for spins that can tilt. On 60 random magnets with small cells, in the DFT code but with smearing, older PAW data and coarser k-meshes, the spin–orbit part in its multicollinear form, which we trust less, differed from the projected form's by a median of 21%, and had the other sign for 6."}, "notes": ["These values belong to the calculated collinear order, which may well not be the real one, and another order would have others.", "The anisotropy is for 0 K, and includes the dipolar energy. We haven't tested the orbital moments against measurements.", "An element's sites are numbered as they come in the structure."], "caution": "The crystal's structure or ground state is in some doubt; see the notes after the results.", "structure": {"cell": {"a": 3.595, "c": 10.68}, "sites": [["Ni", "1a", 0, 0, 0], ["Ni", "2e", 0, 0.5, 0.5], ["Ni", "2g", 0, 0, 0.3385], ["Ni", "4i", 0, 0.5, 0.1787], ["Al", "2h", 0.5, 0.5, 0.3392], ["Sn", "1c", 0.5, 0.5, 0]], "relaxed_in": "r²SCAN", "starting_structure": "a calculated one from the Alexandria database"}, "values": {"anisotropy_constant_MJ_per_m3": -0.13, "anisotropy_energy_meV_per_magnetic_atom": -0.014, "easy_plane_at_right_angles_to": "c", "direction_is_clear_of_the_k_point_error": true, "spin_magnetisation_T": 0.18, "orbital_moments_μB": {"spins along c": {"Ni1": 0.0, "Ni2": 0.024, "Ni3": 0.02, "Ni4": 0.018}, "spins along a": {"Ni1": 0.004, "Ni2": 0.021, "Ni3": 0.027, "Ni4": 0.014}}}, "ground_state": {"method": "r²SCAN", "program": "dft", "energy_above_hull_meV_per_atom": 11, "magnetic_order": "ferromagnetic", "kind_of_order_is_decided_in_this_method": false}, "notes_on_the_results": {"notes": ["Spin–orbit coupling is added to the collinear state by second variation. In r²SCAN the spin moments within atomic spheres are Ni1 0.06, Ni2 0.39, Ni3 0.41, Ni4 0.24, Al −0.03 μB.", "The spins lie in the plane at right angles to c. Along c they cost 0.0138 meV per magnetic atom more, so K = −0.128 MJ/m³, to within about 0.044 from the k-points and how they are summed.", "In meV per magnetic atom, the energy along a less that along c is made of −0.0074 from spin–orbit coupling in second variation with smearing, −0.0062 from removing the smearing and −0.0002 from the dipolar fields between the atoms (without a sample's shape). Half the change in each element's spin–orbit energy is Ni −0.0012, Al −0.0003, Sn −0.0057. That splits what two elements cause together equally between them, and would add up to the first part if second order were exact. The shares leave out what removing the smearing adds, so they are at best a rough guide to which element causes the anisotropy.", "Orbital moments are means over a site's atoms, projected on orthogonalised (Löwdin) atomic orbitals, in second variation, and positive where parallel to the atom's spin.", "The anisotropy field 2|K|/M would be 1.80 T, but no field, magnetic hardness or energy product is given as a value where μ₀M is under 0.2 T.", "The dipolar part is summed over the spin density of the run without spin–orbit coupling. It leaves out each atom's field on itself, taking an atom to be all the points that lie nearest to it. With touching spheres as the atoms, it would be −0.0001 meV per magnetic atom, in place of −0.0002.", "In its projected form, r²SCAN sees the spin density only along the direction that is being tested, so a tilt of the spins away from that direction has no exchange field. Symmetry lets the spins cant when they lie along some of these directions. The projected form leaves out the energy of that canting, which can exceed the whole anisotropy, and reverse its sign.", "The finest k-mesh has 2,304 points. The directions' energies are summed on it by tetrahedra, which have no smearing but converge more slowly with the k-mesh. The density, the spin and orbital moments and the elements' shares have a Gaussian smearing of 0.1 eV. The PAW data and the cutoff, of 528 eV, are the defaults of the DFT code.", "The remaining notes are on the crystal's structure and ground state.", "The magnetic order is undecided, since the lowest states are too close to rank with confidence. DFT often gives a metal weak moments that the real one lacks, so this one's may not be real."]}, "run_times": {"this_property": ["r²SCAN single point (12 atoms, 288 k-points, spin-polarised): 24 s on 4 vCPUs (Intel Xeon).", "NumPy and SciPy, dipolar sum over the spin density: 4 s on 4 vCPUs (Intel Xeon).", "r²SCAN single point with force-theorem magnetic anisotropy, continued from the converged state (12 atoms, 288 k-points, 2,304-point k-mesh for the non-self-consistent bands, spin-polarised): 3.8 min on 4 vCPUs (Intel Xeon).", "Together these used 17 vCPU-minutes."]}}